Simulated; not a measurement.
{"step": "AlH(CH3)Cl* → Al(CH3)Cl* + H*", "face": "RhAl(110)", "about": "Part of a network of reactions for the thermal atomic layer deposition of RhAl on itself. The slab was cut from the crystal at rev-vdW-DF2's lattice (a = 2.990 Å), and is 6.4 Å thick, with its lowest 50% of atoms held and Al and Rh outermost. In rev-vdW-DF2 it had the lowest surface energy of 8 endings of 5 low-index faces that aren't polar, each in its smallest cell, at chemical potentials midway between those of the film's equilibria with its two neighbouring solids. In rev-vdW-DF2's tests of this slab with Cl, CO and an adatom, a finer k-mesh than the energies' moved an energy of adsorption by up to 0.04 eV (2.3%), a wider cell (where the site was the same) by 0.009 eV (0.5%), and more held layers by 0.06 eV (3.7%), where the percentages are of those energies' mean size.", "method": "Plane-wave PAW DFT in our DFT code. rev-vdW-DF2 made the structures and vibrations, from starts that learned potentials proposed, and r²SCAN+rVV10, optB88-vdW and RPBE are single points on those structures. optB88-vdW is close kin to rev-vdW-DF2, so their agreement shows little, and RPBE has no dispersion, so it binds large fragments too weakly. A star marks what is adsorbed. Each fragment is alone in its cell on a clean face, where a film that grows is crowded and rough. Energies are electronic, with no zero-point energy unless they say so. The slab is Al32Rh32, with its lowest 32 atoms held, in a cell of 1.01 nm² by 25 Å, with a dipole correction. Its k-mesh is 2×2 shifted for structures and 3×3 for energies, which are extrapolated from a Gaussian smearing of 0.2 eV. Each energy had a search for lower electronic states. rev-vdW-DF2's also tested for a magnet, and the other methods have spin only where it found one. Wavenumbers are with the slab held still, so by the reduced mass the stretch of a bond to one of its atoms is too low, by up to about half where that atom is much the lighter. Reactants and products are each at their lowest found, and apart, from runs that aren't among those timed here. Free molecules and solids were relaxed in rev-vdW-DF2 too, in cells and meshes of their own, and each method has one cutoff for them and the slab. Atoms count as bonded within 1.22 times the sum of their covalent radii plus 0.1 Å, and hollows of different stacking aren't told apart.", "search": "The learned potential PET-MAD began 18 scans and 40 guesses with the bonds half made, and refined the lowest, which it also tried at 24 other places. Another learned potential climbed from 32 copies of the lowest tops. DFT tried 2 of the lowest paths, and a lower one may exist. Moves between sites and conformers are taken to be faster than the step. One calculator jumped between all these structures, which is the likely cause of any warning on its trajectory's energy.", "known_errors": ["Against 15 barriers of small molecules on Ru, Rh, Ir and NiAl, derived from measurements (three are those of functionals that match molecular beams, one of them RPBE), the mean absolute error was 0.41 eV (46% of the mean size) in rev-vdW-DF2, 0.50 (55%) in r²SCAN+rVV10, 0.35 (39%) in optB88-vdW and 0.16 (18%) in RPBE. On average rev-vdW-DF2 put the 7 from the gas 0.56 eV (77%) too low, the 5 splittings on the surface 0.29 eV (31%) too low and the 3 recombinations 0.28 eV (22%) too high. In rev-vdW-DF2, 29 differences between them of over 0.2 eV (0.87 on average) were 58% off, and 86% had the right sign. So rev-vdW-DF2 missed our pass mark (0.2 eV and 25%, with differences under 50% off and 85% right in sign). RPBE met it. Trends between faces are barely tested. No measured case had a halogen, a precursor or a large ligand, or was on Mo or a silicide.", "In all 26 whole reactions that were checked against tabulated enthalpies (of metal halides, carbonyls and RuO₄), all four methods put the way from the gaseous precursor to the film too far uphill, by a mean 1.6 to 1.9 eV a molecule (47% to 57% of the mean size). Their spread doesn't show this error, and how it's shared among the steps is unknown.", "A random 162 steps were searched again on PET-MAD alone, about three times as hard and from another seed. In rev-vdW-DF2 its top was over 0.1 eV lower (about 14% of a typical barrier) in 24, and that much higher in 11. Only 10 of the lower ones were converged saddles that lead to the products, and those were at most 0.5 eV lower.", "As a test of the program alone, VASP made r²SCAN+rVV10 single points on the same structures for 1099 steps of smaller fragments without spin. Its barriers differed from our DFT code's by a mean 0.004 eV (0.6% of their mean size), and by at most 0.03."], "outcome": "The top is a saddle that was converged on DFT's forces, with a negative curvature along its mode. DFT relaxations from its two sides gave the structures before and after it. Those could stop at 0.05 eV/Å, so either may be a shelf and no true minimum.", "top_above_the_reactants_eV": {"rev-vdW-DF2": 0.04, "r²SCAN+rVV10": 0.05, "optB88-vdW": 0.05, "RPBE": 0.04, "range": "0.01 eV, of values near zero (0.01 eV without RPBE)"}, "top_above_the_free_molecule_eV": {"rev-vdW-DF2": -2.61, "r²SCAN+rVV10": -2.93, "optB88-vdW": -2.52, "RPBE": -1.84, "range": "1.09 eV, 44% of their mean size (0.41 eV without RPBE)", "signs": "agree"}, "reaction_energy_eV": {"rev-vdW-DF2": 0.02, "r²SCAN+rVV10": 0.06, "optB88-vdW": 0.04, "RPBE": 0.03, "range": "0.04 eV, of values near zero (0.04 eV without RPBE)", "signs": "too near zero to tell"}, "rates": {"about": "By transition-state theory, at kT/h over the highest in free energy of the top and the two sides, with no tunnelling, diffusion or count of equivalent paths. Where two fragments meet, a constant is per site, and is to be multiplied by both coverages. The adsorbate's atoms vibrate harmonically on a rigid slab, with imaginary modes and those under 50 cm⁻¹ raised to that, which understates the entropy of what is loosely bound.", "°C": [200, 300, 400], "forward": {"rev-vdW-DF2_zero_point_change_to_the_top_eV": -0.04, "rev-vdW-DF2_prefactor_over_the_top_at_300_°C_per_s": "1.0e+13", "log10_rate_constant_per_s": {"rev-vdW-DF2": [13.0, 13.0, 13.1], "r²SCAN+rVV10": [12.8, 12.9, 13.0], "optB88-vdW": [12.8, 12.9, 13.0], "RPBE": [13.0, 13.0, 13.0], "range": [0.2, 0.1, 0.1], "range_without_RPBE": [0.2, 0.1, 0.1]}}, "backward": {"rev-vdW-DF2_zero_point_change_to_the_top_eV": -0.02, "rev-vdW-DF2_prefactor_over_the_top_at_300_°C_per_s": "8.0e+12", "log10_rate_constant_per_s": {"rev-vdW-DF2": [12.9, 12.9, 12.9], "r²SCAN+rVV10": [13.0, 13.1, 13.1], "optB88-vdW": [12.9, 12.9, 13.0], "RPBE": [12.9, 12.9, 12.9], "range": [0.1, 0.2, 0.2], "range_without_RPBE": [0.1, 0.2, 0.2]}}, "from_the_gas": {"about": "Of an ideal gas that is trapped at every collision, and then either leaves or takes this step, on 15 sites a nm².", "collisions_per_site_and_s_at_10_Pa": [9100.0, 8300.0, 7600.0], "log10_chance_per_collision": {"rev-vdW-DF2": [0.0, 0.0, 0.0], "r²SCAN+rVV10": [0.0, 0.0, 0.0], "optB88-vdW": [0.0, 0.0, 0.0], "RPBE": [0.0, 0.0, 0.0], "range": [0.0, 0.0, 0.0], "range_without_RPBE": [0.0, 0.0, 0.0]}}}, "in_rev-vdW-DF2": {"apart": {"AlH(CH3)Cl*": "Al to 2 Al and 2 Rh; Cl to 1 Al; H to 1 Rh", "Al(CH3)Cl*": "Al to 2 Al and 2 Rh; Cl to 1 Al", "H*": "H to 1 Al and 2 Rh"}, "along_the_path": {"before": {"eV_against_the_top_on_the_structures_mesh": -0.05, "parting_Al1–H7_Å": 2.02, "bonded": "Al to 2 Al and 2 Rh; Cl to 1 Al; H to 1 Rh"}, "top": {"eV_against_the_top_on_the_structures_mesh": 0.0, "parting_Al1–H7_Å": 2.67, "bonded": "Al to 2 Al and 2 Rh; Cl to 1 Al; H to 1 Rh"}, "after": {"eV_against_the_top_on_the_structures_mesh": -0.05, "parting_Al1–H7_Å": 3.21, "bonded": "Al to 2 Al and 2 Rh; Cl to 1 Al; H to 2 Rh"}}, "at_the_top": {"bonds_to_the_slab_Å": {"Al1–Rh(s)": [2.52, 2.58], "Al1–Al(s)": [2.85, 2.99], "Cl6–Al(s)": [2.49], "H7–Rh(s)": [1.67]}, "own_bonds_Å": {"Al1–C2": 1.96, "C2–H3": 1.1, "C2–H4": 1.1, "C2–H5": 1.1, "Al1–Cl6": 2.3}, "bader_charge_e": 0.2, "bader_charges_e": {"Al1": 2.0, "C2": -0.72, "H3": 0.01, "H4": 0.01, "H5": 0.0, "Cl6": -0.85, "H7": -0.26}, "work_function_eV": {"clean": 5.05, "with_it": 5.06}, "d_band_centre_of_the_bonded_atoms_when_clean_eV": -1.61, "largest_move_of_a_slab_atom_Å": 0.14, "wavenumbers_cm-1": "269i 60 70 76 97 136 146 149 236 331 389 624 635 662 1169 1391 1394 1639 2929 3009 3010", "structure_Å": "Al1 0.00 0.00 1.97; C2 -0.86 0.63 3.61; H3 -1.22 -0.22 4.21; H4 -0.15 1.21 4.22; H5 -1.73 1.28 3.38; Cl6 1.85 -1.21 2.60; H7 1.84 1.78 1.22; Al(s) -1.77 1.31 -0.05; Al(s) 1.79 -1.21 0.10; Rh(s) -0.83 -1.11 -0.13; Rh(s) 0.87 1.34 -0.05"}}, "notes": ["No barrier was sought between the gas and its adsorbed state."], "run_times": ["a search for a fragment's poses with the learned potential PET-MAD (71 atoms): 353 s on 16 vCPUs (Intel Xeon).", "a search for a step's saddles with the learned potential PET-MAD (71 atoms): 303 s on 16 vCPUs (AMD EPYC).", "rev-vdW-DF2 search for a saddle and its ends in our DFT code, with the learned potential PET-MAD choosing the steps (71 atoms): 741 s on 16 vCPUs (Intel Xeon).", "rev-vdW-DF2 relaxation of a slab in our DFT code (64 atoms): 21 s on 16 vCPUs (AMD EPYC).", "rev-vdW-DF2 single point on a slab in our DFT code, with a search for lower electronic states, 3 runs (64 to 71 atoms): 12 to 1,192 s each on 16 vCPUs (AMD EPYC, Intel Xeon).", "r²SCAN+rVV10 single point on a slab in our DFT code, with a search for lower electronic states, 2 runs (64 to 71 atoms): 72 to 94 s each on 16 vCPUs (AMD EPYC).", "optB88-vdW single point on a slab in our DFT code, with a search for lower electronic states, 2 runs (64 to 71 atoms): 21 to 149 s each on 16 vCPUs (AMD EPYC, Intel Xeon).", "RPBE single point on a slab in our DFT code, with a search for lower electronic states, 2 runs (64 to 71 atoms): 18 to 22 s each on 16 vCPUs (AMD EPYC).", "searches for saddles and their ends with a learned potential, and not DFT (71 atoms): 18 s on one shared H100.", "rev-vdW-DF2 force constants of an adsorbate by finite differences in our DFT code, 2 runs (71 atoms): 792 to 1,162 s each on 16 vCPUs (Intel Xeon)."]}